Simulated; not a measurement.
{"formula": "La4RhAsTe2", "space_group": "P2/m", "property": "magnetic ground state among collinear orders", "method": {"name": "r²SCAN+rVV10", "program": "dft", "known_error": "On metals with no moment on V to Ni or in an f shell in our tests, it told rightly whether a magnet has a net moment or is an antiferromagnet in 4 of 7, gave moments to 7 of 18 that have no magnetic order, and made weak magnets' moments several times too large. Its competing phases and elements may have used any of our builds. Put on one zero, their energies agreed within 0.13 meV per atom in nine of ten, but about one magnetic run in fifty ended in another state."}, "notes": ["The moments are spins alone, and a site's is that within a sphere whose radius is about 0.4 of its atom's shortest bond.", "A label such as La2 counts that element's sites, in the structure's order.", "The values with spin–orbit coupling rest on a further run, with no atom moved and the spins started along c. All the others leave it out.", "The polarisation is averaged over about 0.1 eV."], "structure": {"cell": {"a": 7.603, "b": 4.369, "c": 7.851, "beta": 107.44}, "sites": [["La", "2m", 0.2412, 0, 0.7894], ["La", "2n", 0.2389, 0.5, 0.2211], ["Rh", "1a", 0, 0, 0], ["As", "1e", 0.5, 0.5, 0], ["Te", "1f", 0, 0.5, 0.5], ["Te", "1g", 0.5, 0, 0.5]], "relaxed_in": "r²SCAN+rVV10", "starting_structure": "a calculated one from the Alexandria database"}, "values": {"magnetic_order": "ferromagnetic", "kind_of_order_is_decided_in_this_method": false, "net_moment_μB_per_formula_unit": 0.41, "magnetisation_T": 0.019, "site_moments_μB": {"La2": 0.03}, "spin_polarisation_at_fermi_level_percent": 14, "with_spin_orbit": {"net_spin_moment_μB_per_formula_unit": 0.37}, "without_it_on_the_same_k_points": {"net_spin_moment_μB_per_formula_unit": 0.36}}, "ground_state": {"method": "r²SCAN+rVV10", "program": "dft", "energy_above_hull_meV_per_atom": 64}, "notes_on_the_results": {"notes": ["The magnetic order is undecided, since a rougher run with opposed spins, which are slight within the atomic spheres, ended near or below parallel spins and wasn't followed up. The values are for the lowest of the other states. The pairs that Te bridges at over 140° are La–Te–La at 6.47 to 6.84 Å (180°). DFT often gives a metal weak moments that the real one lacks, so this one's may not be real.", "No state is clearly lower than this one, of those found from seven collinear starts. One rougher run, whose opposed spins are slight within the atomic spheres, ended 1.3 meV per La below parallel spins, and isn't counted among the other states."]}}